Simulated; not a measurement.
{"formula": "PdH", "space_group": "Fm-3m", "property": "the elastic constants, and the bulk, shear and Young's moduli", "method": {"name": "small strains, starting from the crystal as relaxed in SCAN", "program": "VASP 6.6.1", "run_in": "SCAN", "as_run": ["VASP strained the relaxed crystal, in SCAN."], "in_general": "The cell is strained slightly along each independent direction, its atoms are relaxed, and the elastic constants are read from the stresses, in the ground state's own method and magnetic order. The moduli are Hill's means for a dense polycrystal at 0 K. They say how a perfect crystal gives at first, and nothing of when it yields or breaks. Our DFT code, VASP or ABINIT gives the forces and stresses, and our own scripts fit the constants to them. Outside our DFT code they also relax the atoms, and they correct VASP's stress for its cutoff."}, "notes": ["VASP strained the relaxed crystal, in SCAN."], "caution": "Some of these results are doubtful; see the notes after them.", "values": {"bulk_modulus_in_GPa": 195, "shear_modulus_in_GPa": 39, "Young's_modulus_in_GPa": 110}, "structure": {"cell": {"a": 4.087}, "sites": [["Pd", "4a", 0, 0, 0], ["H", "4b", 0.5, 0.5, 0.5]], "relaxed_in": "SCAN", "starting_structure": "a measured one from the Crystallography Open Database"}, "notes_on_the_results": {"notes": ["Elastic constants in GPa (atoms relaxed under strains of about 2%): C₁₁ = 220, C₁₂ = 183, C₄₄ = 64.0.", "A polycrystal, by Hill's mean: bulk modulus 195 GPa, shear modulus 39.0 GPa, Young's modulus 110 GPa, Poisson's ratio 0.41. The crystal is so anisotropic that the mean is only a rough guide, since Reuss's and Voigt's bounds put the shear modulus between 32.2 and 45.8 GPa."]}, "run_times": {"this_calculation": ["The learned potential PET-OMat, finite-difference Hessian to precondition DFT's relaxation, 2 runs (2 atoms): 1 s each on 4 vCPUs (Intel Xeon).", "VASP, SCAN relaxation in a fixed cell for the elastic constants, 2 runs (2 atoms, 28×28×28 k-mesh, 1 step): 2.7 to 3.8 min each on 16 vCPUs (AMD EPYC).", "Together these used 1.7 vCPU-hours."]}}